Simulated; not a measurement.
{"subject": "Segregation of P in place of Al to the Σ5 (310)[001] symmetric tilt boundary of CuAl2 (θ phase)", "series": ["Guests in place of Al at the Σ5 (310)[001] symmetric tilt boundary of CuAl2 (θ phase), in which the guest changes", "P in place of Al at the grain boundaries of CuAl2 (θ phase), in which the boundary changes"], "method": "Plane-wave PAW r²SCAN, at a cutoff of 450 eV, with no spin–orbit coupling, zero-point energy or entropy. The periodic cell has 168 sites and one guest for every 0.91 nm² of the boundary, 9.6 Å from its images. Its size is fixed, and its second boundary, whose atoms are held, is 13.4 Å away. The learned potential PET-MAD proposed forms at the boundary from 66 starts. r²SCAN relaxed 6 of those forms, mostly the likeliest to be lowest. The perfect crystal, in a cell of 96 sites, was searched likewise. Throughout, the perfect crystal included, the guest replaces one Al atom. It may prefer another sort of site, which isn't compared here. A guest beside a vacancy wasn't tried, and a large one may lie lower there. Relaxations ran to 0.015 eV/Å, looser than the program's default, on 4 k-points with a Gaussian smearing of 0.25 eV. Each energy is a single point on 23 k-points, at a smearing of 0.15 eV, with a search for lower electronic states, extrapolated to no smearing. In those the program solves a few k-points and interpolates to the rest, which isn't its default, and the search's trials take a coarser mesh. The other cells' meshes are about as dense. The other methods are such single points on r²SCAN's lowest structures, scaled to their own volume of CuAl2: PBEsol (360 eV, lengths × 1.0011) and RPBE (360 eV, lengths × 1.0199). Neighbours are an element's atoms up to 1.25 times as far as its nearest. A segregation energy is a form's energy less that of the guest's lowest form in the perfect crystal, so a negative one means that the boundary binds it. Whether the guest would dissolve or precipitate isn't tested.", "known_errors": "In our tests on 6 cases in conducting compounds, twice the area moved the lowest segregation energy by 0.03 eV on average (3% of the mean size, and at most 0.05 eV), and the change in the work of separation by 0.02 eV on average (2% of the mean size, and at most 0.03 eV). Harder searches on other potentials found a form over 0.05 eV lower, in the bulk or at the boundary, in 1 of 20 random cases, and on the faces in 1 of 20. The wider cells were of NiAl, RuAl and TiN, the searches were in those, ZrN and TaN, and neither had a silicide or an antisite.", "lab_check": "Too few measurements could be compared to pass or fail our segregation energies in conducting compounds. Against the only one, a loosely measured free energy in NiAl, r²SCAN bound the guest too strongly, by 438% of the measured size.", "clean_boundary": {"method": "r²SCAN", "crystal": "θ phase", "sigma": 5, "disorientation_deg": 36.87, "energy_J_m2": 0.273, "excess_volume_A": 0.07, "work_of_separation_J_m2": 2.49, "roomiest_hole_radius_A": 1.96, "roomiest_hole_radius_in_the_bulk_A": 1.85, "repeat_in_coincidence_cells": 1, "found_by": "A search of 829 trials on interatomic potentials, ranked by the learned PET-MAD, varied the grains' slide, the boundary's number of atoms and its repeat, at the crystal's composition. r²SCAN relaxed the lowest candidates, and this is the lowest of those that ended soundly, or the simplest that ties with it."}, "in_the_perfect_crystal": [{"form": "in place of Al", "r²SCAN": {"site_without_the_guest": {"neighbours": "4 Cu at a mean 2.56 Å and 11 Al at a mean 3.04 Å", "Voronoi_volume_A3": 15.6}, "guest_off_that_site_A": 0.88, "guest_to_neighbours_A": {"Cu": [2.38, 2.38], "Al": [2.44, 2.47, 2.47, 2.66]}, "guest_Voronoi_volume_A3": 15.4, "largest_move_of_the_host_A": 0.17, "guest_Bader_charge_e": -1.75}}], "at_the_boundary": [{"form": "in place of Al, on the plane (the roomiest site)", "such_places_per_nm2": 2.2, "r²SCAN": {"site_without_the_guest": {"neighbours": "7 Al at a mean 2.88 Å and 4 Cu at a mean 2.83 Å", "Voronoi_volume_A3": 17.2}, "guest_off_that_site_A": 0.68, "guest_to_neighbours_A": {"Al": [2.42, 2.42, 2.5, 2.51, 2.76, 2.81]}, "guest_Voronoi_volume_A3": 16.5, "largest_move_of_the_host_A": 0.52, "guest_Bader_charge_e": -2.07, "segregation_energy_eV": -0.51}}, {"form": "in place of Al, on the plane", "such_places_per_nm2": 2.2, "r²SCAN": {"site_without_the_guest": {"neighbours": "2 Cu at a mean 2.54 Å and 11 Al at a mean 2.90 Å", "Voronoi_volume_A3": 15.5}, "guest_to_neighbours_A": {"Cu": [2.41, 2.43], "Al": [2.49, 2.49, 2.81, 2.82, 2.9, 2.91, 3.0, 3.0, 3.1]}, "guest_Voronoi_volume_A3": 14.8, "largest_move_of_the_host_A": 0.36, "guest_Bader_charge_e": -1.68, "segregation_energy_eV": -0.35}}, {"form": "in place of Al, 3.5 Å from the plane", "such_places_per_nm2": 4.39, "r²SCAN": {"site_without_the_guest": {"neighbours": "4 Cu at a mean 2.53 Å and 10 Al at a mean 3.03 Å", "Voronoi_volume_A3": 15.6}, "guest_to_neighbours_A": {"Cu": [2.44, 2.45, 2.47, 2.49], "Al": [2.49, 2.83, 2.84]}, "guest_Voronoi_volume_A3": 15.0, "largest_move_of_the_host_A": 0.24, "guest_Bader_charge_e": -1.11, "segregation_energy_eV": -0.06}}, {"form": "in place of Al, 2.4 Å from the plane", "such_places_per_nm2": 4.39, "r²SCAN": {"site_without_the_guest": {"neighbours": "4 Cu at a mean 2.56 Å and 10 Al at a mean 3.02 Å", "Voronoi_volume_A3": 15.7}, "guest_off_that_site_A": 0.95, "guest_to_neighbours_A": {"Cu": [2.38, 2.38], "Al": [2.41, 2.45, 2.46, 2.73]}, "guest_Voronoi_volume_A3": 15.6, "largest_move_of_the_host_A": 0.24, "guest_Bader_charge_e": -1.73, "segregation_energy_eV": -0.04}}, {"form": "in place of Al, on the plane (the tightest site)", "such_places_per_nm2": 2.2, "r²SCAN": {"site_without_the_guest": {"neighbours": "4 Cu at a mean 2.38 Å and 9 Al at a mean 2.93 Å", "Voronoi_volume_A3": 13.7}, "guest_off_that_site_A": 0.47, "guest_to_neighbours_A": {"Cu": [2.41, 2.41, 2.42, 2.42], "Al": [2.51, 2.52, 2.56, 2.69, 2.69]}, "guest_Voronoi_volume_A3": 13.1, "largest_move_of_the_host_A": 0.15, "guest_Bader_charge_e": -1.68, "segregation_energy_eV": -0.03}}, {"form": "in place of Al, 2.3 Å from the plane", "such_places_per_nm2": 4.39, "r²SCAN": {"site_without_the_guest": {"neighbours": "4 Cu at a mean 2.53 Å and 9 Al at a mean 2.99 Å", "Voronoi_volume_A3": 15.4}, "guest_to_neighbours_A": {"Al": [2.45, 2.8, 2.82, 2.98], "Cu": [2.48, 2.48, 2.48, 2.49]}, "guest_Voronoi_volume_A3": 15.1, "largest_move_of_the_host_A": 0.18, "guest_Bader_charge_e": -1.16, "segregation_energy_eV": 0.07}}], "lowest_form": {"segregation_energy_eV": {"r²SCAN": -0.51, "PBEsol": -0.49, "RPBE": -0.5}, "agreement": "The methods agree on the sign. In r²SCAN, PBEsol and RPBE the boundary binds the guest. They span 0.02 eV, or 4% of the largest."}, "cohesion": {"method": "The cell is parted at a cut whose work is within 3% of the least that was found for the clean boundary, by 13 Å of vacuum, with a dipole correction, and relaxed. The change in the work of separation is the guest's energy on the faces less that in its lowest form at the boundary (Rice and Wang's measure), so a positive one strengthens it and a negative one embrittles it. This is ideal brittle parting, with no plasticity, and it matters only as far as the guest gathers there. r²SCAN relaxed 7 of the potential's forms on the faces.", "lab_check": "Too few measurements could be compared to pass or fail our changes to cohesion in conducting compounds. r²SCAN had the right sign for 0 of 2 guests that mechanical tests find to strengthen NiAl's boundaries, or for 2 of 2 with the guest left where the cut finds it. No other compound was checked.", "with_the_guest_in_its_lowest_form_on_or_just_under_either_face": {"form": "1.2 Å beyond the outermost plane of a face that ends in Al and Cu, with one Al site left empty 3.2 Å away", "r²SCAN": {"site_without_the_guest": {"neighbours": "2 Cu at a mean 2.58 Å and 4 Al at a mean 2.70 Å"}, "guest_off_that_site_A": 3.19, "guest_to_neighbours_A": {"Al": [2.34, 2.36, 2.41]}, "largest_move_of_the_host_A": 0.36, "guest_Bader_charge_e": -1.93, "change_in_work_function_eV": 0.31, "segregation_energy_eV": -1.23}, "change_in_work_of_separation_eV_per_guest": {"r²SCAN": -0.72, "PBEsol": -0.5, "RPBE": -0.72}, "at_this_coverage": {"r²SCAN": {"J_m2": -0.13, "percent_of_the_clean_work": -5.1}}, "agreement": "The methods agree on the sign. In r²SCAN, PBEsol and RPBE it lowers the work of separation of the boundary. They span 0.22 eV, or 31% of the largest."}, "with_the_guest_left_where_that_cut_finds_it": {"form": "0.8 Å beyond the outermost plane of a face that ends in Al and Cu, with one Al site left empty on the other face", "r²SCAN": {"site_without_the_guest": {"neighbours": "2 Cu at a mean 2.57 Å and 8 Al at a mean 2.93 Å"}, "guest_to_neighbours_A": {"Cu": [2.31, 2.35], "Al": [2.47, 2.58, 2.73, 2.96]}, "largest_move_of_the_host_A": 0.63, "guest_Bader_charge_e": -1.43, "change_in_work_function_eV": 0.05, "segregation_energy_eV": -0.76}, "change_in_work_of_separation_eV_per_guest": {"r²SCAN": -0.26, "PBEsol": -0.2, "RPBE": -0.11}, "at_this_coverage": {"r²SCAN": {"J_m2": -0.05, "percent_of_the_clean_work": -1.8}}, "agreement": "The methods agree on the sign. In r²SCAN, PBEsol and RPBE it lowers the work of this parting, which isn't the easiest. They span 0.15 eV, or 58% of the largest."}}, "structure": {"about": "The lowest form at the boundary, relaxed in r²SCAN, in Å, from the guest outwards. The boundary is normal to z.", "cell": [[9.599, 0.0, 0.0], [-2.4, 9.489, 0.0], [0.0, 0.0, 26.702]], "atoms": "P 0.00 0.00 0.00; Al -0.03 -1.83 1.57; Al -0.03 -1.83 -1.58; Al 1.99 1.50 0.00; Al -2.04 1.47 0.00; Al 2.43 -1.29 0.00; Al -2.49 -1.29 0.00; Al 2.37 0.11 2.35; Al 2.38 0.11 -2.35; Cu 1.15 2.39 2.07; Cu 1.15 2.39 -2.08; Cu -1.22 2.38 -2.07; Cu -1.23 2.39 2.07; Al -2.44 0.11 2.35; Al -2.44 0.11 -2.35; Al -0.05 3.62 0.00; Al -0.04 0.77 3.62; Cu -1.24 -3.50 0.00; Al -0.03 0.77 -3.63; Cu 1.18 -3.52 0.00; Cu 1.16 -1.50 3.80; Cu 1.17 -1.50 -3.81; Cu -1.23 -1.52 3.80; Cu -1.22 -1.52 -3.81; Al 2.37 -3.14 2.24; Al 2.37 -3.14 -2.25; Al -2.44 -3.17 2.25; Al -2.44 -3.18 -2.26; Cu 3.57 2.27 1.85; Cu 3.57 2.27 -1.86; Cu -3.64 2.26 -1.85; Cu -3.64 2.26 1.84; Al -4.84 0.73 0.00; Cu 3.56 -3.53 0.00; Cu -3.64 -3.50 0.00; Al 4.77 -1.75 1.52; Al 4.77 -1.75 -1.53; Al -0.04 3.98 3.56; Al -0.04 3.98 -3.56; Al 2.39 4.50 1.63; Al 2.40 4.50 -1.64; Al -2.45 4.50 -1.64; Al -2.46 4.50 1.64; Cu 3.58 -1.51 3.81; Cu 3.59 -1.51 -3.82; Al 2.39 2.57 4.21; Cu -3.64 -1.51 3.81; Cu -3.63 -1.52 -3.82; Al 2.39 2.57 -4.22; Al -2.46 2.57 4.21; Al -2.45 2.57 -4.22; Al -0.04 -3.75 4.08; Al -0.03 -3.75 -4.09; Al 2.37 0.13 5.38; Al 2.38 0.13 -5.39; Al -2.42 0.12 5.38; Al -2.41 0.12 -5.39; Al -4.83 0.77 -3.58; Al -4.83 0.77 3.57; Al -4.83 3.69 -0.01; Al -0.03 -1.22 6.05; Al -0.02 -1.22 -6.06; Al -0.02 1.98 6.01; Al -0.02 1.98 -6.02; Al 2.36 -3.03 5.46; Al 2.37 -3.03 -5.47; Al -2.43 -3.03 5.47; Al -2.42 -3.03 -5.48; Al -4.83 3.88 3.47; Al -4.83 3.88 -3.48; Cu 1.17 4.24 5.75; Cu 1.18 4.24 -5.76; Cu -1.23 4.23 5.76; Cu -1.23 4.22 -5.77; Al 4.77 -3.74 4.08; Al 4.77 -3.74 -4.09; Cu 1.18 0.40 7.62; Cu -1.22 0.41 7.62; Cu 1.19 0.40 -7.63; Cu -1.21 0.40 -7.63; Al 4.78 -1.23 6.06; Al 4.78 -1.23 -6.07; Al -4.82 1.97 5.96; Al -4.82 1.97 -5.97; Cu 3.57 4.23 5.72; Cu 3.58 4.23 -5.72; Cu -3.63 4.22 5.72; Cu -3.63 4.22 -5.73; Al -0.02 -3.63 7.30; Al 2.38 2.65 7.34; Al -0.02 -3.63 -7.30; Al 2.39 2.65 -7.34; Al -2.43 2.65 7.35; Al -2.43 2.65 -7.35; Cu 3.59 0.41 7.61; Cu 3.59 0.41 -7.62; Cu -3.62 0.41 7.61; Al 2.39 -1.83 7.88; Cu -3.61 0.41 -7.62; Al -2.41 -1.83 7.88; Al 2.39 -1.83 -7.89; Al -2.41 -1.83 -7.89; Al -0.02 4.51 7.98; Al -0.02 4.51 -7.99; Al -0.01 -1.12 9.27; Al -0.01 -1.12 -9.28; Al -0.01 2.07 9.13; Al -0.01 2.07 -9.14; Al 4.78 -3.63 7.30; Al 4.78 -3.63 -7.31; Al 2.39 0.69 9.83; Al -2.42 0.69 9.83; Al 2.39 0.69 -9.84; Al -2.41 0.69 -9.84; Cu 1.18 -3.35 9.56; Cu -1.21 -3.36 9.56; Cu 1.18 -3.35 -9.57; Cu -1.21 -3.35 -9.57; Al -4.82 4.51 7.96; Al -4.82 4.50 -7.97; Al 4.79 -1.12 9.26; Al 4.79 -1.12 -9.28; Al -4.81 2.07 9.13; Al -4.81 2.07 -9.14; Al 2.40 3.88 9.72; Cu 3.59 -3.35 9.56; Al 2.39 3.88 -9.74; Al -2.41 3.88 9.73; Cu -3.61 -3.35 9.56; Al -2.41 3.88 -9.74; Cu 3.59 -3.35 -9.57; Cu -3.61 -3.35 -9.57; Al -2.41 -1.70 11.10; Al 2.39 -1.70 11.10; Al -2.41 -1.70 -11.11; Al 2.39 -1.70 -11.11; Cu 1.22 2.32 11.36; Cu -1.23 2.32 11.36; Cu 1.22 2.32 -11.37; Cu -1.23 2.32 -11.37; Al -0.01 0.13 11.71; Al -0.01 0.13 -11.72; Al -0.01 4.52 11.07; Al -0.01 4.52 -11.08; Cu 3.57 2.32 11.36; Cu -3.58 2.32 11.36; Cu 3.57 2.32 -11.37; Cu -3.58 2.32 -11.37; Al -0.01 -3.11 11.83; Al -0.01 -3.11 -11.84; Al -4.81 0.13 11.71; Al -4.81 0.13 -11.72; Al -4.81 4.52 11.07; Al -4.81 4.52 -11.08; Al 4.79 -3.11 11.83; Al 4.79 -3.11 -11.84; Cu 1.20 -1.37 13.35; Cu -1.21 -1.37 13.35; Al 2.39 0.97 13.35; Al -2.41 0.97 13.35; Al -0.01 2.80 13.35; Cu 3.59 -1.37 13.35; Cu -3.60 -1.37 13.35; Al 2.39 -3.62 13.35; Al -2.41 -3.62 13.35; Al 2.39 3.96 13.35; Al -2.41 3.96 13.35; Al -4.81 2.80 13.35"}, "run_times": ["relaxations with the learned potential PET-MAD, which propose the guest's sites, 3 runs (96 to 168 atoms): 62 to 277 s each on 16 vCPUs (AMD EPYC, Intel Xeon).", "r²SCAN relaxation, 23 runs (96 to 168 atoms): 84 to 1,672 s each on 8 vCPUs (AMD EPYC, AMD EPYC 9755, Intel Xeon).", "r²SCAN single point, with a search for lower electronic states, in the DFT code, 2 runs (96 atoms): 353 to 375 s each on 8 vCPUs (AMD EPYC).", "PBEsol stresses of the perfect crystal, for its lattice, in the DFT code (6 atoms): 51 s on 16 vCPUs (AMD EPYC).", "PBEsol single point, with a search for lower electronic states, in the DFT code, 2 runs (96 atoms): 158 to 202 s each on 8 vCPUs (AMD EPYC, Intel Xeon).", "RPBE stresses of the perfect crystal, for its lattice, in the DFT code (6 atoms): 49 s on 16 vCPUs (AMD EPYC).", "RPBE single point, with a search for lower electronic states, in the DFT code, 2 runs (96 atoms): 138 to 186 s each on 8 vCPUs (AMD EPYC, Intel Xeon).", "r²SCAN single point, with a search for lower electronic states, in the DFT code, 10 runs (168 atoms): 476 to 2,415 s each on 16 vCPUs (AMD EPYC, Intel Xeon).", "PBEsol single point, with a search for lower electronic states, in the DFT code, 4 runs (168 atoms): 178 to 758 s each on 16 vCPUs (AMD EPYC, AMD EPYC 9R45, Intel Xeon).", "RPBE single point, with a search for lower electronic states, in the DFT code, 4 runs (168 atoms): 311 to 852 s each on 16 vCPUs (AMD EPYC, Intel Xeon, Intel Xeon 6975P-C).", "r²SCAN relaxation, 3 runs (168 atoms): 13 to 23 s each on one H100.", "r²SCAN single point, with a search for lower electronic states, in the DFT code (168 atoms): 41 s on one H100.", "PBEsol single point, with a search for lower electronic states, in the DFT code (168 atoms): 23 s on one H100.", "RPBE single point, with a search for lower electronic states, in the DFT code (168 atoms): 24 s on one H100."]}